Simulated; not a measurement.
{"formula": "NaLiReBr6", "space_group": "P-31c", "property": "relaxed structure and formation energy", "method": {"name": "r²SCAN+rVV10", "program": "dft"}, "notes": ["A learned potential took the relaxation's first steps, and DFT finished it. No distortion of lower symmetry was looked for, except any that an order of spins or orbitals brings, so the crystal may be unstable against one.", "The values with spin–orbit coupling rest on a further run, with no atom moved and the spins started along c. All the others leave it out.", "The hull is built from a list of measured and predicted phases of these elements, in the same method. Most of those were relaxed by a learned potential and then loosely by DFT, which in a few left the potential's cell as it was.", "In our tests the cohesive energies of 22 transition metals missed by 0.4 eV per atom on average, and a compound carries its elements' errors in proportion.", "The formation energy is relative to bcc Na, bcc Li, hcp Re and solid Br₂.", "Our list of phases has no other structure of this formula, so none was compared.", "Its gap is called direct or indirect in the zone of the magnetic cell, which is twice as large as the crystal's primitive cell and folds its bands.", "Without a U, the gap in r²SCAN+rVV10 of a compound with moments on an open d shell can be several times too narrow.", "With spin–orbit coupling a gap in r²SCAN+rVV10 is usually too narrow, so it needn't be nearer the real one than the gap without.", "The magnetic orders were compared without spin–orbit coupling, which is strong on Re, and can change which is lowest.", "r²SCAN+rVV10 can choose the wrong magnetic order, or give one to a crystal that really has none."], "caution": "Some of these results are doubtful; see the notes after them.", "values": {"formation_energy_eV_per_atom": -1.01, "energy_above_hull_meV_per_atom": 20, "cohesive_energy_eV_per_atom": 3.19, "band_gap_eV": 1.75, "gap_is_direct": false, "least_direct_gap_eV": 1.78, "density_g_per_cm3": 4.76, "volume_Å3_per_atom": 26.97, "magnetic_order": "antiferromagnetic", "kind_of_order_is_decided_in_this_method": true, "net_moment_μB_per_formula_unit": 0.0, "formation_energy_with_spin_orbit_eV_per_atom": -1.0, "band_gap_with_spin_orbit_eV": 1.54, "dimensions_of_bonding": 3, "is_polar": false, "nearest_neighbours_Å": {"Re–Br": 2.52, "Li–Br": 2.68, "Na–Br": 2.93}, "neighbours": {"Na": "6 Br at 2.93 Å [NaBr₆ octahedron]", "Li": "6 Br at 2.68 Å [LiBr₆ octahedron, angles 81 to 93°]", "Re": "6 Br at 2.52 Å [ReBr₆ octahedron, angles 87 to 93°]", "Br": "1 Re at 2.52 Å, 1 Li at 2.68 Å and 1 Na at 2.93 Å"}, "shortest_distances_of_other_pairs_Å": {"Li–Re": 3.86}, "lowest_mixture_of_other_formulas": [{"formula": "Li2ReBr6", "space_group": "P-31m", "share_of_atoms": 0.5, "formation_energy_eV_per_atom": -1.023, "structure_is_from": "our own calculations"}, {"formula": "Na2ReBr6", "space_group": "R-3", "share_of_atoms": 0.5, "formation_energy_eV_per_atom": -1.037, "structure_is_from": "our own calculations"}], "energy_above_that_mixture_meV_per_atom": 20}, "structure": {"cell": {"a": 6.684, "c": 12.546}, "sites": [["Na", "2b", 0, 0, 0], ["Li", "2c", "1/3", "2/3", 0.25], ["Re", "2d", "2/3", "1/3", 0.25], ["Br", "12i", 0.0182, 0.3677, 0.6338]], "relaxed_in": "r²SCAN+rVV10", "before_relaxation": {"source": "a calculated one from the Alexandria database", "space_group": "P-31c", "cell": {"a": 6.831, "c": 12.992}, "sites": [["Na", "2b", 0, 0, 0], ["Li", "2c", "1/3", "2/3", 0.25], ["Re", "2d", "2/3", "1/3", 0.25], ["Br", "12i", 0.0215, 0.373, 0.6371]]}}, "notes_on_the_results": {"notes": ["Through its 6 Br, Na shares corners with 6 Li and 6 Re. Through its 6 Br, Li shares edges with 3 Re, and corners with 6 Na. Through its 6 Br, Re shares edges with 3 Li, and corners with 6 Na.", "Its band edges weren't searched for again with spin–orbit coupling, so its gap with that may be too wide."], "on_the_method": {"known_error": "On compounds with a large volume per atom in our tests, it missed measured formation enthalpies by 0.06 eV per atom and volumes by 1.7% on average. Its competing phases and elements may have used any of our builds. Put on one zero, their energies agreed within 0.13 meV per atom in nine of ten, but about one magnetic run in fifty ended in another state."}}, "run_times": {"relaxation_and_ground_state": ["The learned potential PET-MAD, first guess at the structure, which DFT may not use (18 atoms): 11 s on 4 vCPUs (AMD EPYC).", "r²SCAN+rVV10 single point, 4 runs (18 atoms, 32 k-points): from 10 s (light settings) to 22 s (spin-polarised, light settings) on 4 vCPUs (Intel Xeon), summing to 71 s.", "r²SCAN+rVV10 single point, 6 runs (spin-polarised): from 10 s (36 atoms, 16 k-points, light settings) to 2.2 min (36 atoms, 54 k-points) on 16 vCPUs (Intel Xeon), summing to 3.5 min.", "r²SCAN+rVV10 relaxation (18 atoms, 32 k-points, spin-polarised, 4 steps): 10 s on 16 vCPUs (Intel Xeon).", "r²SCAN+rVV10 single point with band energies, 4 runs (36 atoms, spin-polarised): from 30 s (12 k-points, bands at 13 k-points) to 2.2 min (54 k-points, bands at 58 k-points) on 16 vCPUs (Intel Xeon), summing to 4.8 min.", "r²SCAN+rVV10+SOC single point with band energies (36 atoms, 12 k-points, bands at 13 k-points): 64 s on 16 vCPUs (Intel Xeon).", "Together these used 2.6 vCPU-hours."]}}